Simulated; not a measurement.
{"formula": "Ag2InGaS4", "space_group": "I-4", "property": "point defect", "of": {"defect": "Mg on In's site"}, "method": {"name": "r²SCAN supercell at one k-point, searched from several starting structures in PBEsol, corrected for its size, and set against HSE06's band edges", "program": "VASP 6.6.1, with our DFT code for the band edges and the permittivity, and pydefect 0.10.1 for the correction", "known_error": "Twenty-four acceptors' levels were 0.26 eV from measured ones on average, and mostly too deep; formation energies were 0.5 eV off for Schottky and Frenkel pairs, nearly all in halides, and a like calculation of neutral oxygen vacancies was 0.8 eV off."}, "notes": ["Charges from +1 to −1 were calculated, in a supercell of 48 atoms whose images lie 10.7 Å apart. There, at one mean-value k-point, away from Γ, VASP relaxed ten defect structures with PBEsol, and then, with r²SCAN, the best at each charge that the defect held. A relaxation stops, often at its first step in the second functional, once it is predicted to gain under 4 meV more in the first or 8 meV in the second, and that gain is counted. One that runs out of steps may have up to 50 meV left. The size correction (after Kumagai and Oba) uses a static permittivity of 9.3 to 9.5 by axis.", "Only the nearest neighbours are listed, so longer bonds may be left out.", "The remaining notes are on the crystal's structure and ground state.", "r²SCAN puts Cu's and Ag's filled d levels too high, so such a compound's gap is typically 0.6 to 1.1 eV too narrow, and can close."], "caution": "Some of these results are doubtful; see the notes after them.", "values": {"stable_charges": null, "transition_levels": null, "formation_energy_with_fermi_level_at_valence_band_top_eV": null, "formation_energy_with_fermi_level_in_mid_gap_eV": null}, "structure": {"cell": {"a": 5.823, "c": 10.873}, "sites": [["Ag", "2a", 0, 0, 0], ["Ag", "2c", 0, 0.5, 0.25], ["In", "2b", 0, 0, 0.5], ["Ga", "2d", 0, 0.5, 0.75], ["S", "8g", 0.2244, 0.2653, 0.6316]], "relaxed_in": "r²SCAN", "starting_structure": "a calculated one from the Materials Project"}, "ground_state": {"method": "r²SCAN", "program": "our DFT code", "energy_above_hull_meV_per_atom": 0, "magnetic_order": "none"}, "notes_on_the_results": {"notes": ["The band edges are HSE06's, by our DFT code, 1.8 eV apart. Aligned by the mean electrostatic potential, HSE06's valence-band top lies 0.48 eV below r²SCAN's, and its conduction-band bottom 0.20 eV above r²SCAN's, whose gap is 1.15 eV with the supercell's settings. Unless it is said below, a deep level stays put while those edges move, so its depth changes by that edge's shift.", "The defect's levels aren't settled, since at a charge of 0 the whole cell rearranged. Started from the same rearrangement, the perfect supercell gains nothing that matters in PBEsol, so the rearrangement is the defect's own, and reaches too far for this cell.", "The study goes on without counting those runs of the defect, so none of the numbers below is settled. That leaves no calculated state at a charge of 0, though one there may be stable. It may lie far lower, so any formation energy below may be far too high, and any charge beyond those that were calculated is a guess. As the Fermi level rises through the gap, the defect's charge goes from 0 to −1. (0/−1) isn't settled: at a charge of 0, a state that holds its hole may be missing. It isn't known whether the defect can turn positive.", "At a charge of −1, it has 4 S at 2.42 Å, where In had 4 S at 2.48 Å.", "Formation energy, not settled: 0.29 eV with the Fermi level in mid-gap (1.10 eV or less at the valence-band top and −0.63 eV at the conduction-band bottom), under the conditions of growth that favour the defect most, with chemical potentials, counted from the elements at 0 K, of −3.32 eV for Mg and −2.06 eV for In, in equilibrium with solid AgInS₂ from the Materials Project, solid AgS₂ (structure by analogy), solid Ag₂S from the Materials Project and solid MgS from the Materials Project. Where the energy is below zero, the defect would form until it had moved the Fermi level.", "At a charge of 0 at least one starting structure didn't settle, or rearranged the whole cell, and is left out.", "These further numbers aren't settled. A state at a charge of 0 isn't counted, since the whole cell rearranged. If it is counted, then by r²SCAN's own states, at +1, 0 and −1, (0/−1) lies 2.09 eV inside the valence band, and the uncounted state at a charge of 0 misses being stable by 2.09 eV."]}, "run_times": {"this_property": ["Our DFT code, r²SCAN single point (8 atoms, 4×4×4 k-mesh): 6 s on 4 vCPUs (AMD EPYC).", "Our DFT code, HSE06 single point (8 atoms, 75 k-points): 30 s on 16 vCPUs (AMD EPYC).", "Our DFT code, r²SCAN single point with band energies (8 atoms, 5×5×5 k-mesh, bands at 4 k-points): 7 s on 4 vCPUs (AMD EPYC).", "Our DFT code, r²SCAN DFPT Γ-point phonons, permittivity and Born charges with their ground state (8 atoms, 128 k-points, 9×9×9 k-mesh for the density and further k-points of its own for the field's response): 80 s on 16 vCPUs (AMD EPYC).", "pydefect, finite-size charge corrections, 10 runs: 2 to 3 s each on 4 vCPUs (AMD EPYC), summing to 27 s.", "Its runs, timed or not, include those on the perfect crystal, and any on an element, but not those behind its hull of competing phases."]}}